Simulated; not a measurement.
{"formula": "Hf3Ti", "space_group": "P6_3/mmc", "property": "orbital make-up of the electronic states", "method": {"name": "r²SCAN, with Löwdin's projections of the states", "program": "our DFT code", "known_error": "In our tests on 61 crystals, our DFT code and VASP agreed within 0.05 eV on a centre and 1 point on a share nine times in ten, but another choice of orbitals often changes a share by 10 to 60% of itself, and typically moves a centre by 0.1 eV, or by 0.3 for an early metal's d and 0.7 for a metal's p."}, "notes": ["Our DFT code projects the states on free atoms' orbitals, made orthogonal by Löwdin's method, and our own script averages over energy, so counts and shares are approximate.", "A shell's centre is the mean energy of the middle 80% of its filled states, over all its element's atoms, and its marks are the means around their 10% and 90% points. Its count includes its share of the bonds, so a formally empty shell has one too.", "Energies are from the Fermi level, and states are counted down to −17 eV. A shell may have gaps between its marks, so its centre is a mean and needn't be a level. Weight in a distant band can pull a mark far out, and the centre too.", "Densities of states are of both spins, and are converged to about 5%, except beside narrow peaks and in dips. Those at the Fermi level are averaged over about 0.1 eV, so beside a steep edge they take in its tail.", "The rest of the states lies in shells that aren't named, such as most elements' outer s, or in no orbital, as between the atoms. Most metals' empty p shells aren't projected on, so their neighbours' counts and shares take in part of that weight.", "These states are calculated without spin–orbit coupling, which would split Hf 5d."], "values": {"filled_shells": {"Hf 5d": {"electrons_per_atom": 3.1, "centre_eV": -1.77, "lower_mark_eV": -3.4, "upper_mark_eV": -0.6}, "Ti 3d": {"electrons_per_atom": 2.8, "centre_eV": -1.41, "lower_mark_eV": -3.0, "upper_mark_eV": -0.3}}, "states_at_the_fermi_level_per_eV_per_atom": 0.7, "mean_states_per_eV_per_atom_in_ranges_from_the_fermi_level": {"−1.5 to 0 eV": 1.08, "−0.3 to 0 eV": 0.66, "0 to 0.3 eV": 1.08, "0 to 1.5 eV": 1.57}, "shares_at_the_fermi_level_percent": {"Hf 5d": 55, "Ti 3d": 33, "the rest": 11}, "states_at_the_fermi_level_per_eV_per_atom_of_its_element": {"Hf 5d": 0.52, "Ti 3d": 0.94}}, "structure": {"cell": {"a": 6.284, "c": 4.94}, "sites": [["Hf", "6h", 0.8301, 0.6602, 0.25], ["Ti", "2c", "1/3", "2/3", 0.25]], "relaxed_in": "r²SCAN", "starting_structure": "a calculated one from the Open Quantum Materials Database"}, "ground_state": {"method": "r²SCAN", "program": "our DFT code", "energy_above_hull_meV_per_atom": 32, "magnetic_order": "none"}, "notes_on_the_results": {"notes": ["Within 1.5 eV of the Fermi level the density of states, per eV and atom and averaged over about 0.1 eV, is highest (1.90) at +1.25 eV. Within 1.5 eV of the Fermi level it is lowest (0.58) at −0.45 eV."]}, "run_times": {"this_property": ["Our DFT code, r²SCAN single point with density of states (8 atoms, 7×7×7 k-mesh, 1,872-point k-mesh for the density of states): 54 s on 4 vCPUs (AMD EPYC)."]}}